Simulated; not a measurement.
{"formula": "LaAlTe3", "space_group": "C2/m", "property": "band gap", "method": {"name": "HSE06, without phonons or spin–orbit coupling, but for the values that name the coupling", "program": "dft", "known_error": "In our tests on 150 semiconductors to which it gave 1 to 4 eV, HSE06 missed the measured gap by 0.3 eV on average, and was up to about 1 eV too narrow in ionic ones."}, "notes": ["The change that spin–orbit coupling makes to the gap is from HSE06 made self-consistent with it.", "In our tests on 16 gaps under 4 eV, HSE06 with the coupling was 0.2 eV narrower than measured on average, and it can be 1 eV narrower in an ionic crystal.", "Coordinates of k are in the reciprocal axes of the conventional cell."], "structure": {"cell": {"a": 13.844, "b": 9.915, "c": 4.786, "beta": 90.35}, "sites": [["La", "4i", 0.233, 0, 0.7628], ["Al", "4g", 0, 0.3128, 0], ["Te", "4i", 0.3976, 0, 0.2605], ["Te", "8j", 0.1415, 0.1972, 0.2606]], "relaxed_in": "r²SCAN+rVV10", "starting_structure": "a calculated one from the Alexandria database"}, "values": {"band_gap_eV": 1.31, "gap_type": "indirect", "valence_top_at": "zone-boundary point k = (1, 0, 0)", "conduction_bottom_at": "Γ", "least_direct_gap_eV": 1.48, "least_direct_gap_at": "Γ", "band_gap_with_spin_orbit_eV": 1.21, "gap_type_with_spin_orbit": "direct, or nearly so", "least_direct_gap_with_spin_orbit_eV": 1.21}, "ground_state": {"method": "r²SCAN+rVV10", "program": "dft", "energy_above_hull_meV_per_atom": 68, "band_gap_eV": 0.99, "band_gap_with_spin_orbit_eV": 0.92, "magnetic_order": "none"}, "run_times": {"this_property": ["HSE06 single point with band energies (10 atoms, 54 k-points, bands at 5 k-points): 46 s on 16 vCPUs (AMD EPYC).", "HSE06 single point (10 atoms, 12 k-points): 10 s on 16 vCPUs (AMD EPYC).", "HSE06+SOC single point (10 atoms, 12 k-points): 54 s on 16 vCPUs (AMD EPYC).", "Together these used 29 vCPU-minutes."]}}